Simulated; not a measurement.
{"formula": "MnIr2", "space_group": "Cm", "property": "plasma frequency and Fermi velocity", "method": {"name": "r²SCAN", "program": "The DFT code and BoltzTraP2 26.3.1", "known_error": "In our tests on 28 metals, its plasma frequencies missed the measured ones by 13% in the median and were mostly too high, most of all in the magnets Fe and FeSn, at 1.7 and 2.6 times the measured."}, "notes": ["BoltzTraP2 interpolated the bands from 14860 irreducible k-points. The sums over the Fermi surface are at 300 K, without spin–orbit coupling, averaged over magnetic domains. The plasma frequency is Drude's, unscreened. All electrons are taken to have one mean free path λ, which isn't calculated. Correlations that make electrons heavier are left out.", "These are the figures of the magnetic order that is given, and can change much with that order.", "The remaining notes are on the crystal's structure and ground state.", "r²SCAN can give a metal moments that are too large, or that the real one lacks, and can choose the wrong order.", "r²SCAN's large moments on Mn made several metals' volumes over 5% too large in our tests."], "caution": "The crystal's structure or ground state is in some doubt; see the notes after the results.", "structure": {"cell": {"a": 9.834, "b": 2.737, "c": 6.424, "beta": 103.56}, "sites": [["Mn", "2a", 0, 0, 0], ["Mn", "2a", 0.3246, 0, 0.6611], ["Ir", "2a", 0.0494, 0, 0.6126], ["Ir", "2a", 0.3836, 0, 0.2775], ["Ir", "2a", 0.6603, 0, 0.3284], ["Ir", "2a", 0.7216, 0, 0.9413]], "relaxed_in": "r²SCAN", "starting_structure": "a calculated one from the Alexandria database"}, "values": {"plasma_frequency_eV": 3.51, "rms_fermi_velocity_1e5_m_per_s": 3.24, "resistivity_times_mean_free_path_1e-16_ohm_m2": 14.6, "lowest_plasma_frequency_eV": 2.06, "highest_plasma_frequency_eV": 4.57, "resistivity_times_mean_free_path_along_best_axis_1e-16_ohm_m2": 9.81, "resistivity_times_mean_free_path_along_worst_axis_1e-16_ohm_m2": 29.8}, "ground_state": {"method": "r²SCAN", "program": "dft", "energy_above_hull_meV_per_atom": 46, "magnetic_order": "antiferromagnetic"}, "notes_on_the_results": {"notes": ["The plasma frequency is 4.57 eV along b, 3.46 at 18° from [101] and 2.06 at 6° from [10−1], with a root mean square of 3.51. On their own k-mesh, these sums have 0.63 states per eV and atom at the Fermi level.", "The resistivity times λ is 9.81 × 10⁻¹⁶ Ω m² along b, 14.4 at 16° from [101] and 29.8 at 9° from [10−1], with a harmonic mean of 14.6.", "The remaining notes are on the crystal's structure and ground state.", "In its magnetic order, a distortion strains the crystal by up to 0.4% and shifts atoms by up to 0.03 Å, which is averaged out in the structure that is given."]}, "run_times": {"this_property": ["r²SCAN single point with band energies, 52 runs (12 atoms, 540 k-points, spin-polarised): from 64 s (bands at 244 k-points) to 2.2 min (bands at 495 k-points) on 16 vCPUs (AMD EPYC), summing to 87 min.", "BoltzTraP2, band interpolation and Boltzmann transport, 3 runs (12 atoms, 18 bands): from 7 s (244 irreducible k-points) to 26 s (1,777 irreducible k-points) on 4 vCPUs (AMD EPYC), summing to 43 s.", "BoltzTraP2, band interpolation and Boltzmann transport, 2 runs (12 atoms, 18 bands): 1.8 min (5,186 irreducible k-points) and 19 min (14,860 irreducible k-points) on 32 vCPUs.", "Together these used 35 vCPU-hours."]}}